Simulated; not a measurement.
{"formula": "Ba2GeSi3O10", "space_group": "P2_1", "property": "Bader charges", "method": {"name": "r²SCAN, with Bader's analysis of the density", "program": "our DFT code", "known_error": "In our tests on over 100 crystals, our DFT code's and VASP's mean charges of an element differed by 0.01 e in the median, and by about 0.3 e at most, in perchlorates, where our DFT code's match a calculation with all the electrons."}, "notes": ["Sites are numbered by element in the order of the structure's list, and are given only where an element's atoms differ by 0.05 e or more.", "A Bader charge is not an oxidation state: in a salt it's usually smaller, and in an alloy it also counts how the atoms share the space.", "Our own script averages the atoms' charges, and gives any maximum of the density on a bond between two like atoms of a non-metal or metalloid to those atoms.", "The remaining notes are on the crystal's structure and ground state.", "The gap in r²SCAN is typically 20 to 30% too narrow, by our tests."], "values": {"mean_charges_e": {"Ba": 1.69, "Ge": 2.49, "Si": 3.32, "O": -1.58}, "charges_of_unlike_sites_e": {"O1": -1.62, "O2": -1.62, "O3": -1.52, "O4": -1.7, "O5": -1.7, "O6": -1.52, "O7": -1.7, "O8": -1.5, "O9": -1.33, "O10": -1.62}, "mean_basin_volumes_Å3": {"Ba": 25.4, "Ge": 8.1, "Si": 2.8, "O": 17.8}}, "structure": {"cell": {"a": 4.652, "b": 13.674, "c": 7.772, "beta": 90.14}, "sites": [["Ba", "2a", 0.0354, 0, 0.0022], ["Ba", "2a", 0.4606, 0.9133, 0.4984], ["Ge", "2a", 0.3893, 0.6405, 0.2963], ["Si", "2a", 0.1136, 0.277, 0.8048], ["Si", "2a", 0.1163, 0.2742, 0.204], ["Si", "2a", 0.3828, 0.641, 0.7064], ["O", "2a", 0.0064, 0.8693, 0.7071], ["O", "2a", 0.0238, 0.8714, 0.2782], ["O", "2a", 0.0751, 0.6759, 0.1862], ["O", "2a", 0.0935, 0.6781, 0.8073], ["O", "2a", 0.2105, 0.2987, 0.0046], ["O", "2a", 0.2808, 0.6159, 0.5088], ["O", "2a", 0.407, 0.237, 0.3045], ["O", "2a", 0.4041, 0.248, 0.6961], ["O", "2a", 0.4826, 0.0355, 0.7904], ["O", "2a", 0.493, 0.0454, 0.2066]], "relaxed_in": "r²SCAN", "starting_structure": "a calculated one from the Materials Project"}, "ground_state": {"method": "r²SCAN", "program": "our DFT code", "energy_above_hull_meV_per_atom": 17, "magnetic_order": "none"}, "run_times": {"this_property": ["Our DFT code, r²SCAN single point with Bader charges (32 atoms, 80 k-points): 40 s on 16 vCPUs (AMD EPYC)."]}}